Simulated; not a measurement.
{"property": "XPS core-level shifts at a defect", "host": "rutile GeO₂", "formula": "GeO2", "space_group": "P4_2/mnm", "defect": "Ni on a site of Ge", "symbol": "Ni_Ge(0)", "charge": 0, "series": ["Core-level shifts of the host's atoms around a guest on a site of Ge in rutile GeO₂"], "method": "Every value is calculated by DFT, and not measured, in the plane-wave PAW program VASP 6.6.1. The cell has 144 sites, on a lattice from r²SCAN in our DFT code, with one mean-value k-point, a cutoff of 410 eV, a finer grid for the density than usual and the PAW files Ge_d_GW, Ni and O. The start is the lowest state of this charge in an earlier search of many sites, shapes and spins, in r²SCAN and HSE06. Its relaxation is in the meta-GGA r²SCAN, as a closed shell. That state's bonds, charges and core levels are used to choose at most three atoms, within 5.5 Å of the defect. On that structure, r²SCAN, the screened hybrid HSE06 and the GGA PBEsol give each one's binding energy as the difference of two total energies (ΔSCF), without and with a whole core hole. Its electron leaves the cell, the valence electrons relax, and the atoms and the other core electrons are held. The hole has no spin, and there is no spin–orbit coupling. Such an energy holds a constant of the PAW file, so only its shift is given, from a reference in the same supercell. Our own code aligns each cell with the perfect one by its far atoms' core levels, and takes out the potential of a charged defect's images, as Kumagai and Oba's point charges (Phys. Rev. B 89, 195205) in the crystal's calculated static permittivity. Bader charges are from critic2, with the smooth valence density summed in the whole density's basins, so they can differ from all-electron ones. The warm-ups start from neutral atoms' density, which in a charged cell draws a harmless warning from VASP's mixer (BRMIX).", "definitions": "A positive shift is to a higher binding energy. It's that between two peaks of one sample, with one Fermi level, in the limit of few defects. A defect that moves the Fermi level also moves all the peaks together, which isn't counted. A charged defect's own potential is counted, with no screening by free carriers or by a nearby defect of the other sign. The initial-state part is from the Kohn–Sham core level in the ground state, and the screening part is the rest, which is negative where the electrons screen the hole better than at the reference. The final state is the one that an SCF with a closed shell reached, and there are no satellites, widths or intensities. Few atoms lie beside a dilute defect, so a shift doesn't show that its peak could be seen. A small v is a vacancy.", "lab_check": "This method missed its lab check, whose mark was a mean miss of 25%. On 36 shifts of a host's atom with one or two known bonds changed, r²SCAN's mean miss was 0.63 eV, or 56% of the measured shifts' mean size (59% in HSE06 and 52% in PBEsol). Of the 34 that were measured at 0.3 eV or more, it gave 33 the right sign and 1 almost no shift, but it gave the smaller shift of Si–H in silicon the wrong sign. All are lines of O, C, Si, Ge or As, so no metal's line was checked, and none was measured at a lone defect in a bulk crystal. They are of the same bond at a surface, at an interface or in a film, where its strain, screening and charge differ. Our shift was too large in 13 of the 14 where our defect was charged (mostly O–H), and too small in 15 of the 22 where it was neutral. On 6 shifts between two forms of a guest, mostly in heavily doped or implanted samples, r²SCAN's mean miss was 2.55 eV (89%), with every sign right. Most of that miss is from two shifts in SiO₂ between forms of opposite charge, which it made about 2.5 times too large.", "known_error": "In our tests in r²SCAN, a cell about twice as large moved 35 shifts at 16 charged defects by a mean 0.02 eV (1.5% of their mean size) and at most 0.08, and 12 shifts at 6 neutral ones by a mean 0.04 eV (6%) and at most 0.15, at a deep defect in silicon. A cutoff of 600 eV with harder PAW files for the light elements moved 20 shifts by a mean 0.01 eV (0.7%). Like atoms' core levels in the perfect cells differ by up to 0.04 eV, and mostly by under 0.01, so a shift of under 0.1 eV means little. Searching 47 defects again, with three times the random moves, found a state that was over 0.1 eV lower at 5 of their 154 stable charges (3%), all in oxides.", "notes": ["Ni's own line isn't given, as this defect is the reference for Ni's other forms in this crystal."], "lines": [{"line": "O 1s", "atom": "O3", "which": "the O whose bonds the defect changes most, or one of several such, which is on or near a site of its own, 1.9 Å from the nearest part of the defect", "neighbours_in_r²SCAN": "1 Ni at 1.87 Å and 2 Ge at 1.87 to 1.91 Å", "Bader_charge_in_r²SCAN_e": -1.13, "against": "the line of O in the perfect crystal", "note": "With the hole the lowest empty level lies only 0.09 eV in PBEsol above the highest filled one, at this k-point. So some charge may have fallen towards that hole, or another final state may lie close by, and this shift is less sure.", "shift_eV": {"r²SCAN": -0.36, "HSE06": -0.29, "PBEsol": -0.35}, "agreement_between_methods": "The three methods agree on the sign. They span 0.07 eV, or 21% of their mean size.", "parts_in_r²SCAN_eV": {"initial_state": 0.18, "screening": -0.54}, "alignment_and_images_included_in_r²SCAN_eV": -0.01, "reference_sites_in_r²SCAN": [{"neighbours": "3 Ge at 1.88 to 1.91 Å", "Bader_charge_e": -1.29}]}, {"line": "Ge 2p", "atom": "Ge9", "which": "of the Ge at and around the defect, the one with the largest initial-state shift, which is on or near a site of its own, 2.9 Å from the nearest part of the defect", "neighbours_in_r²SCAN": "6 O at 1.87 to 1.91 Å", "Bader_charge_in_r²SCAN_e": 2.58, "against": "the line of Ge in the perfect crystal", "shift_eV": {"r²SCAN": -0.16, "HSE06": -0.13, "PBEsol": -0.17}, "agreement_between_methods": "The three methods agree on the sign. They span 0.04 eV, or 26% of their mean size.", "parts_in_r²SCAN_eV": {"initial_state": -0.1, "screening": -0.06}, "alignment_and_images_included_in_r²SCAN_eV": -0.01, "reference_sites_in_r²SCAN": [{"neighbours": "6 O at 1.88 to 1.91 Å", "Bader_charge_e": 2.58}]}], "structure_in_r²SCAN": {"shape": "One Ni lies on a 6-fold site of Ge, with 6 O at 1.87 to 1.88 Å.", "largest_force_eV_per_Å": 0.02, "triplet_above_the_closed_shell_at_this_structure_and_k_point_eV": 0.98, "nearest_and_most_shifted_atoms": {"columns": "atom, x, y and z (Å from the defect's middle), Bader charge (e), and initial-state shift (eV; Ge 2p and O 1s) from its own site in the perfect crystal, or for one of the defect's own atoms from its reference", "rows": ["Ni1 0.000 0.000 0.000 +1.53 –", "O2 -0.851 -0.851 1.431 -1.13 +0.18", "O3 0.851 0.852 1.431 -1.13 +0.18", "O4 -0.851 -0.851 -1.431 -1.13 +0.18", "O5 0.851 0.851 -1.431 -1.13 +0.18", "O6 -1.329 1.329 0.000 -1.13 +0.22", "O7 1.329 -1.329 0.000 -1.13 +0.22", "Ge8 0.000 0.000 2.857 +2.58 -0.10", "Ge9 0.000 0.000 -2.857 +2.58 -0.10", "O10 -1.351 -3.067 0.000 -1.29 -0.02", "O11 3.067 1.351 0.000 -1.29 -0.02", "O12 -3.067 -1.351 0.000 -1.29 -0.02", "O13 1.351 3.067 0.000 -1.29 -0.02", "Ge14 -2.192 2.192 1.438 +2.58 -0.02", "Ge15 2.192 -2.192 -1.439 +2.58 -0.02", "Ge16 -2.192 2.192 -1.439 +2.58 -0.02"]}, "primitive_cell_Å": ["0.0000 0.0000 2.8701", "4.4116 0.0000 0.0000", "0.0000 4.4116 0.0000"], "supercell_matrix": [[3, 0, 2], [-3, 2, 0], [-3, 0, 2]], "nearest_image_Å": 12.3}, "run_times": ["r²SCAN relaxation in VASP, with core levels and a triplet's single point (144 atoms): 2,639 s on 16 vCPUs (AMD EPYC).", "r²SCAN relaxation of the perfect cell in VASP, with core levels (144 atoms): 446 s on 16 vCPUs (AMD EPYC).", "r²SCAN single point in VASP, and its Bader charges in critic2, 2 runs (144 atoms): 468 to 471 s each on 16 vCPUs (AMD EPYC).", "r²SCAN single points without a core hole and with each, in VASP, from a semilocal warm-up, 3 runs (144 atoms): 334 to 901 s each on 16 vCPUs (AMD EPYC, Intel Xeon).", "HSE06 single point without a core hole, in VASP, from a semilocal warm-up, 2 runs (144 atoms): 1,291 to 2,031 s each on 16 vCPUs (AMD EPYC, Intel Xeon).", "HSE06 single point with a core hole, in VASP, from a semilocal warm-up, 4 runs (144 atoms): 765 to 1,433 s each on 16 vCPUs (AMD EPYC, Intel Xeon).", "PBEsol single points without a core hole and with each, in VASP, from a semilocal warm-up, 3 runs (144 atoms): 226 to 975 s each on 16 vCPUs (AMD EPYC, Intel Xeon).", "PBEsol single point without a core hole, in VASP, from a semilocal warm-up (144 atoms): 263 s on 16 vCPUs (AMD EPYC)."]}